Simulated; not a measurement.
{"formula": "Zn2As2O7", "space_group": "C2/m", "property": "phonon spectrum", "method": {"name": "harmonic phonons by finite displacements in r²SCAN", "program": "Our DFT code for the forces and phonopy 4.13 for the interpolation, with our own scripts for the force constants and sums", "known_error": "In our tests of r²SCAN, 11 of 136 crystals with a measured structure had an imaginary mode, and in 7 crystals whose lowest mode was at 20i to 73i cm⁻¹, VASP's lay within 9 cm⁻¹ of it."}, "notes": ["The force constants are from frozen waves at 6 distinct wavevectors, on a superlattice that is at least 9 Å across.", "The LO–TO splitting is from Born charges and ε∞ found by perturbation theory in our DFT code with r²SCAN.", "The optical frequencies at Γ are without the shift of the longitudinal modes.", "The zone's boundary is listed only where a wave doubles the cell.", "The dispersion's lines are in the reciprocal axes of the conventional cell, and run from Γ up to the wave that doubles the primitive cell. A point with * is interpolated, which is least sure for the lowest branches, and can make a real mode imaginary. At ζ = 0 the longitudinal modes have their shift for that direction. On a superlattice under 10 Å across, a low mode with * can be off by half or more, as one was in our test of HfVGe.", "A negative frequency is an imaginary one.", "Wavevectors q are in the reciprocal axes of the conventional cell. After ≡ comes the shortest equivalent one.", "The remaining notes are on the crystal's structure and ground state.", "The gap in r²SCAN is typically 20 to 30% too narrow, by our tests."], "caution": "Some of these results are doubtful; see the notes after them.", "structure": {"cell": {"a": 6.678, "b": 8.447, "c": 4.794, "beta": 104.77}, "sites": [["Zn", "4g", 0, 0.3079, 0], ["As", "4i", 0.2299, 0, 0.4036], ["O", "2c", 0, 0, 0.5], ["O", "4i", 0.4043, 0, 0.7265], ["O", "8j", 0.2309, 0.1656, 0.2121]], "relaxed_in": "r²SCAN", "starting_structure": "a calculated one from the Materials Project"}, "values": {"has_imaginary_modes": true, "most_imaginary_frequency_cm-1": -87, "most_imaginary_at": "q = (0, 0, 1/2)", "highest_frequency_cm-1": 1052, "optical_frequencies_at_gamma_cm-1": [-76, -56, 82, 109, 128, 162, 162, 176, 199, 259, 262, 287, 292, 316, 317, 329, 359, 364, 366, 403, 437, 487, 489, 787, 817, 827, 856, 875, 877, 984], "highest_longitudinal_frequency_at_gamma_cm-1": 1052, "frequencies_at_zone_boundary_cm-1": {"q = (0, 0, 1/2)": [-87, -54, 88, 91, 100, 101, 108, 164, 171, 199, 202, 215, 216, 230, 251, 274, 305, 316, 343, 350, 373, 399, 405, 461, 473, 495, 799, 831, 833, 839, 872, 930, 998], "q = (1/2, 1/2, 1/2)": [-75, -57, 77, 88, 106, 115, 130, 142, 150, 172, 192, 223, 226, 251, 267, 278, 306, 325, 343, 369, 369, 390, 443, 450, 466, 486, 777, 817, 826, 871, 883, 908, 1003], "q = (1/2, 1/2, 0)": [-72, -55, 72, 80, 84, 104, 129, 137, 158, 181, 196, 201, 212, 260, 282, 293, 322, 326, 337, 354, 355, 391, 428, 460, 472, 515, 803, 818, 845, 864, 878, 890, 1020], "q = (1, 0, 1/2) ≡ (0, 1, 1/2)": [-71, -68, 71, 95, 114, 120, 124, 134, 136, 138, 150, 233, 238, 276, 279, 288, 310, 315, 345, 370, 370, 379, 417, 424, 464, 509, 804, 805, 825, 861, 882, 905, 990], "q = (1, 0, 0) ≡ (0, 1, 0)": [-55, 40, 69, 72, 103, 128, 137, 141, 166, 178, 193, 200, 228, 230, 278, 283, 313, 328, 338, 352, 355, 377, 412, 416, 497, 515, 794, 818, 845, 847, 871, 925, 994]}, "dispersion_cm-1": {"(ζ, 0, 0)": {"ζ = 0": [-76, -44, 0, 0, 0, 82, 128, 134, 162, 162, 176, 204, 259, 262, 292, 312, 316, 329, 334, 359, 364, 366, 437, 487, 489, 504, 804, 827, 845, 856, 875, 877, 1037], "ζ = 1/2*": [-64, -55, 74, 76, 84, 97, 128, 140, 141, 172, 183, 202, 247, 256, 277, 298, 321, 330, 334, 347, 359, 390, 429, 449, 493, 513, 807, 824, 832, 864, 866, 901, 1024], "ζ = 1": [-55, 40, 69, 72, 103, 128, 137, 141, 166, 178, 193, 200, 228, 230, 278, 283, 313, 328, 338, 352, 355, 377, 412, 416, 497, 515, 794, 818, 845, 847, 871, 925, 994]}, "(0, ζ, 0)": {"ζ = 0": [-62, -56, 0, 0, 0, 82, 109, 128, 162, 162, 199, 200, 262, 264, 287, 292, 316, 317, 329, 359, 366, 400, 403, 437, 489, 512, 787, 817, 856, 875, 877, 917, 984], "ζ = 1/2*": [-53, -38, 15, 59, 94, 113, 117, 139, 155, 173, 194, 209, 219, 264, 284, 294, 316, 317, 337, 350, 362, 389, 401, 429, 500, 508, 791, 815, 853, 863, 871, 922, 989], "ζ = 1": [-55, 40, 69, 72, 103, 128, 137, 141, 166, 178, 193, 200, 228, 230, 278, 283, 313, 328, 338, 352, 355, 377, 412, 416, 497, 515, 794, 818, 845, 847, 871, 925, 994]}, "(0, 0, ζ)": {"ζ = 0": [-76, -38, 0, 0, 0, 82, 122, 128, 162, 162, 176, 255, 259, 262, 292, 300, 316, 329, 342, 359, 364, 366, 407, 437, 487, 489, 787, 827, 856, 875, 877, 907, 996], "ζ = 1/4*": [-83, -48, 53, 62, 85, 110, 118, 122, 162, 175, 191, 230, 232, 256, 281, 288, 314, 321, 344, 347, 367, 389, 405, 445, 483, 492, 792, 829, 841, 860, 875, 921, 997], "ζ = 1/2": [-87, -54, 88, 91, 100, 101, 108, 164, 171, 199, 202, 215, 216, 230, 251, 274, 305, 316, 343, 350, 373, 399, 405, 461, 473, 495, 799, 831, 833, 839, 872, 930, 998]}}, "density_of_states": {"bin_width_cm-1": 100, "percent_of_modes": [8, 19, 15, 18, 10, 2, 0, 2, 14, 4, 2], "percent_imaginary": 6.0}, "mean_frequency_cm-1": null, "zero_point_energy_meV_per_atom": null, "vibrational_entropy_J_per_K_mol_atoms": null, "isochoric_heat_capacity_J_per_K_mol_atoms": null}, "ground_state": {"method": "r²SCAN", "program": "our DFT code", "energy_above_hull_meV_per_atom": 10, "magnetic_order": "none"}, "notes_on_the_results": {"notes": ["There are imaginary modes at 6 of the 6 wavevectors that were calculated. The lowest calculated mode is 87i cm⁻¹ at q = (0, 0, 1/2). It has 81% of its kinetic energy on O and 19% on Zn. O moves furthest. So the crystal would distort at 0 K, unless zero-point motion prevents it. Heat can make such a structure stable, which harmonic phonons can't show.", "The sums over the modes don't count as values, since they need every mode to be real. With every imaginary mode, which is 6.0% of all, taken as a real one of the same size, the sums over the zone give a mean frequency of 380 cm⁻¹, a zero-point energy of 70.7 meV per atom, and at 298 K an entropy of 21.8 and a heat capacity of 18.5 J/(K·mol of atoms). The lowest gap in the spectrum runs from 521 to 776 cm⁻¹.", "The remaining notes are on the crystal's structure and ground state.", "Another structure of this formula, a measured one (COD 2104874) in space group C2/c, lies 10 meV per atom below the crystal."]}, "run_times": {"this_property": ["Our DFT code, r²SCAN single point, 23 runs (11 atoms, 128 k-points): 12 to 23 s each on 4 vCPUs (Intel Xeon), summing to 6.6 min.", "Our DFT code, r²SCAN single point, 67 runs (22 atoms): from 9 s (64 k-points) to 19 s (4×4×4 k-mesh) on 16 vCPUs (Intel Xeon), summing to 15 min.", "Our DFT code, r²SCAN DFPT permittivity and Born charges with their ground state (11 atoms, 80 k-points, further k-points of its own for the field's response): 48 s on 4 vCPUs (Intel Xeon Platinum 8488C).", "phonopy, phonon spectrum and thermal properties from given force constants (11 atoms): 9 s on 4 vCPUs (Intel Xeon).", "phonopy, phonon density of states from given force constants (11 atoms): 4 s on 4 vCPUs (Intel Xeon).", "phonopy, phonon dispersion from given force constants (11 atoms): 1 s on 4 vCPUs (Intel Xeon).", "Together these used 4.6 vCPU-hours."]}}